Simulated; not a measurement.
{"formula": "Co2(TeO3)F2", "space_group": "Pnma", "property": "dielectric response", "method": {"name": "r²SCAN+U (U = 2.3 eV on Co) finite displacements for the vibrations and the Born charges, by forces and Berry phases, and HSE06 perturbation theory for the electronic permittivity, at 0 K, in its magnetic order", "program": "dft", "known_error": "In our tests of this method on magnetic insulators in which HSE06 gave a value, most of them with a U, the electronic permittivity was typically 5% from the measured one (12 crystals, whose mean errors reached 10%), and the static one typically 7% (15, many measured at room temperature, whose mean errors reached 21%)."}, "notes": ["Perturbation theory here doesn't take r²SCAN with spin, so the electronic permittivity is HSE06's, on the same structure.", "The indices and the reflectance, at normal incidence, hold well below the gap and above the vibrations, and the polarisability is by Clausius and Mossotti's relation. A single permittivity is a mean over directions, and the single index and the reflectance follow from the mean electronic permittivity. The principal indices are listed lowest first, and the birefringence is their spread.", "Tensors have x along a and y in the plane of a and b, and a Born tensor is that of the atom at its site's listed position, with a row for each direction of the field. An element's sites are numbered in the structure's order.", "The listed frequencies are harmonic, at Γ and transverse, with each degenerate set given once. Stability away from Γ wasn't calculated.", "The values leave out spin–orbit coupling.", "The remaining notes are on the crystal's structure and ground state.", "In our tests on oxides, the gap in r²SCAN with a U missed measured ones by 0.5 eV on average, and was about as often too wide as too narrow.", "r²SCAN+U can choose the wrong magnetic order, or give one to a crystal that really has none."], "values": {"static_permittivity": 8.48, "electronic_permittivity": 3.47, "ionic_permittivity": 5.0, "refractive_index": 1.86, "principal_refractive_indices": [1.801, 1.882, 1.907], "birefringence": 0.106, "reflectance_below_the_gap": 0.091, "electronic_polarisability_Å3_per_formula_unit": 10.9, "static_permittivity_tensor": [[8.61, 0, 0], [0, 9.44, 0], [0, 0, 7.38]], "electronic_permittivity_tensor": [[3.54, 0, 0], [0, 3.64, 0], [0, 0, 3.24]], "born_charges_e": [{"site": "Co", "mean": 2.35, "tensor": [[2.2, 0.29, 0.12], [0.09, 2.53, -0.06], [-0.12, 0.22, 2.34]]}, {"site": "Te", "mean": 3.33, "tensor": [[3.91, 0, 0.27], [0, 3.49, 0], [0.28, 0, 2.6]]}, {"site": "O1", "mean": -1.74, "tensor": [[-1.74, 0, -1.14], [0, -1.54, 0], [-0.38, 0, -1.93]]}, {"site": "O2", "mean": -1.83, "tensor": [[-1.81, -0.5, -0.5], [-0.68, -2.34, -0.51], [-0.04, -0.04, -1.34]]}, {"site": "F", "mean": -1.32, "tensor": [[-1.47, 0.06, -0.07], [-0.01, -1.16, -0.1], [-0.03, -0.06, -1.33]]}], "infrared_active_frequencies_cm-1": [92, 96, 101, 119, 135, 144, 160, 176, 179, 191, 213, 219, 233, 236, 236, 268, 269, 285, 287, 306, 310, 324, 346, 347, 364, 400, 460, 498, 499, 621, 645, 673, 746, 748], "permittivity_that_each_adds": [0.01, 0.21, 0.11, 0.04, 0.12, 0.03, 0.05, 0.41, 0.26, 0.0, 0.03, 0.08, 0.02, 0.23, 0.77, 0.0, 0.69, 0.01, 0.07, 0.12, 0.14, 0.4, 0.13, 0.0, 0.03, 0.27, 0.0, 0.09, 0.11, 0.17, 0.06, 0.26, 0.05, 0.03], "other_optical_frequencies_cm-1": [72, 90, 98, 113, 115, 117, 127, 128, 134, 139, 145, 152, 161, 169, 174, 178, 178, 184, 184, 190, 208, 218, 222, 223, 224, 232, 237, 241, 246, 263, 267, 269, 274, 277, 283, 286, 288, 305, 332, 336, 337, 367, 380, 387, 388, 391, 426, 445, 455, 457, 458, 476, 623, 660, 661, 747, 778, 782, 793], "highest_polar_longitudinal_frequency_cm-1": 775}, "structure": {"cell": {"a": 7.444, "b": 10.227, "c": 5.291}, "sites": [["Co", "8d", 0.0866, 0.0666, 0.2422], ["Te", "4c", 0.3013, 0.25, 0.6817], ["O", "4c", 0.1467, 0.25, 0.3935], ["O", "8d", 0.0407, 0.6166, 0.0842], ["F", "8d", 0.1619, 0.5419, 0.5752]], "relaxed_in": "r²SCAN+U (U = 2.3 eV on Co)", "starting_structure": "a measured one from the Crystallography Open Database"}, "ground_state": {"method": "r²SCAN+U", "program": "dft", "energy_above_hull_meV_per_atom": 0, "magnetic_order": "antiferromagnetic"}, "notes_on_the_results": {"notes": ["Of the 5.00 that the ions add to the mean permittivity, 0.77 comes from the vibration at 236 cm⁻¹ (kinetic energy 48% Co, 27% F, 13% Te and 12% O), 0.69 from that at 269 cm⁻¹ (59% F, 24% Co and 14% O) and 0.41 from that at 176 cm⁻¹ (56% F, 26% Te and 14% Co). The lowest vibration that adds 0.1 or more is at 96 cm⁻¹ (44% Te, 30% Co and 22% O), and adds 0.21. The polar vibrations' mean frequency, weighted by what each adds and taken over inverse squares, is 212 cm⁻¹.", "The lowest optical vibration's kinetic energy is 47% Te and 38% Co, and the highest one's 92% O.", "The structure's symmetry forbids piezoelectricity.", "For comparison, the crystal was relaxed again and calculated wholly in PBEsol, with a U of 3.32 eV on Co. Its volume there is 2.0% smaller. That gives a mean electronic permittivity of 4.27 and a static one of 10.1, with the lowest vibration at 70 cm⁻¹. That relaxation, and any run in PBEsol with phonons or Berry phases, count in this record's times, but not in its values."]}, "run_times": {"this_property": ["r²SCAN+U finite-difference Γ-point phonons with their ground state (32 atoms, 45 k-points, spin-polarised): 1.8 h on 16 vCPUs (AMD EPYC).", "r²SCAN+U single point with Berry-phase polarisation, 27 runs (32 atoms, 45 k-points, spin-polarised): 2.8 to 7.3 min each on 16 vCPUs (AMD EPYC), summing to 2.2 h.", "HSE06 single point (32 atoms, 8 k-points, spin-polarised): 6.3 min on 16 vCPUs (AMD EPYC).", "HSE06 DFPT permittivity and Born charges with their ground state (32 atoms, 8 k-points, spin-polarised): 34 min on 32 vCPUs (AMD EPYC).", "PBEsol+U single point, 3 runs (32 atoms, spin-polarised): from 19 s (45 k-points) to 30 s (96 k-points) on 16 vCPUs (AMD EPYC), summing to 69 s.", "PBEsol+U search for the lowest filling of the orbitals (32 atoms, 8 k-points, spin-polarised, light settings): 6.6 min on 4 vCPUs (Intel Xeon).", "PBEsol+U relaxation (32 atoms, 45 k-points, spin-polarised, 6 steps): 35 s on 16 vCPUs (AMD EPYC).", "PBEsol+U single point with band energies, 2 runs (32 atoms, 96 k-points, spin-polarised): 34 s (bands at 21 k-points) and 55 s (bands at 76 k-points) on 16 vCPUs (AMD EPYC).", "PBEsol+U DFPT Γ-point phonons, permittivity and Born charges with their ground state (32 atoms, 54 k-points, spin-polarised): 2.1 h on 16 vCPUs (AMD EPYC).", "Together these used 119 vCPU-hours."]}}